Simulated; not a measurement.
{"material": "amorphous SiO₂/largely crystalline HfO₂ with an oxide layer of 75% P and 25% Po", "family": "dipole layers between amorphous silica and largely crystalline hafnia", "design": {"dopant": "P", "codopant": "Po", "share": 25}, "added_cations_1e14_per_cm2": {"P": 5.44, "Po": 1.81}, "method": "Learned potentials made this structure. NEP89 quenched the two films, and PET-MAD relaxed them, and then, with every mass set to 25 u, melted the middle of the stack at 5000 K, held it at 3200 K for 4.5 ps, cooled it to 1400 K in 9 ps and then to 100 K, and relaxed it. r²SCAN at 500 eV (PAW, Γ point, dipole correction) then relaxed it for up to 12 steps, towards 0.12 eV/Å. Atoms tagged 0 stayed where the potentials put them, and those tagged 2 moved as one body. The undoped stacks' and crystalline oxides' values were calculated beforehand in the DFT code, with the same PAW files. A threshold shift is the vacuum step of a blank, which is the same stack with a layer of HfO₂, less this stack's. In trials with P alone, no chain of bonds joined the silica to the hafnia in 3 of 16 cells. The shift of such a cell is that of two separate faces with the oxide between them, and not of a bonded gate stack.", "check_against_measurements": "This method missed its check: for six elements, differences between mean shifts were 0.32 V off, where 0.25 was allowed and predicting no change gives 0.44. That supports a large change's direction, and not its size. The other quantities are unchecked. No measured shift was compared for P. No measured shift was compared for Po.", "limits": "There is no silicon channel, gate metal or fixed charge, and the layer was put at the interface by hand. The potentials have no explicit long-range electrostatics. PET-MAD's energies favour large dipoles more than r²SCAN's do, so it probably exaggerates differences between layers. The slab's free faces can set its gap. The melt's height is fixed by an assumed volume for each oxide, which the added thickness mostly repeats.", "note": "This is one small glass. Its step scatters from glass to glass by 0.6 to 1.2 V, depending on the layer, so only the mean of many is a prediction. A state's shares are as the DFT code divides it among the atoms, and another division would give other shares.", "zero_of_the_shifts": "The blank only adds HfO₂ to HfO₂, which should shift nothing, yet its vacuum step lies 0.26 ± 0.05 V from that of the stack with no layer, for an unknown cause. So the zero of these shifts is unsure by about that much, and those from the blank were mostly more negative than the measured ones.", "threshold_shift_of_all_cells_V": {"mean": -1.216, "standard_error": 0.086, "cells": 121, "mean_from_the_stack_with_no_layer": -0.967}, "r2SCAN": {"vacuum_step_hafnia_less_silica_eV": 0.554, "slab_gap_eV": 1.396, "highest_filled_state_shares": {"O": 0.95, "Si": 0.0, "Hf": 0.04, "Po": 0.0, "P": 0.0}, "lowest_empty_state_shares": {"O": 0.43, "Si": 0.04, "Hf": 0.01, "Po": 0.52, "P": 0.0}, "threshold_shift_V": -1.288, "largest_force_left_eV_per_angstrom": 0.163, "dopants": {"P": {"effective_coordination_number": 3.85, "oxygen_bond_angstrom": 1.535, "share_of_its_oxygens_on_Si": 0.35, "share_of_its_oxygens_on_Hf": 0.52}, "Po": {"effective_coordination_number": 3.73, "oxygen_bond_angstrom": 2.072, "share_of_its_oxygens_on_Si": 0.75, "share_of_its_oxygens_on_Hf": 0.25}}, "Si_O_Si_bridges": 41, "oxygens_on_one_Si": 14, "O_O_bonds": 0}, "structure_from_the_learned_potentials": {"cell_angstrom": [10.5, 10.5, 30.0], "elements": "O O Si O O O O O O O Si O O O Si Si O O Si Si O O Si Si O O Si O Si Si O Si Si Si Si Si O Si Si O Si O Si O O O O O Si O O O O O O Si O O O O O O O Si O O Si O O O O O O Hf Hf Hf O O O Hf O O O O O Hf O O O Hf Hf Hf O O O Hf O O O O O Hf O O O O O O O Hf O O O O Hf O Hf O O Hf Hf O O O Hf O O O O O Hf O Hf Hf Hf Hf O Hf O O O Hf O Hf O Po O P O O O O P O P O O O Po O O O P O P P O O O O O", "tags": "101000101101001011110110100000111000111111111010111100001000001000010111221122212111221111121222212112122121221211111212211122222221111211122221111111111111111111111111111", "positions_angstrom": [[8.924, 9.198, 9.88], [10.096, 2.97, 6.049], [10.184, 9.662, 10.798], [10.276, 7.886, 8.172], [8.275, 9.634, 7.529], [0.673, 5.413, 7.291], [8.57, 5.138, 10.226], [6.567, 9.819, 5.384], [0.549, 4.318, 10.898], [9.896, 0.324, 11.924], [7.968, 6.648, 6.398], [3.507, 0.74, 13.508], [10.433, 0.871, 7.594], [6.603, 4.826, 8.39], [6.351, 7.428, 11.43], [10.237, 1.318, 6.039], [1.919, 0.574, 15.377], [7.623, 1.662, 12.448], [3.628, 0.132, 11.985], [1.915, 5.229, 10.702], [8.426, 7.992, 5.542], [3.25, 1.372, 10.961], [7.569, 2.121, 10.89], [3.906, 7.888, 7.948], [2.654, 6.271, 11.756], [9.047, 0.356, 5.414], [1.273, 0.52, 8.424], [5.052, 3.951, 6.568], [8.095, 9.594, 5.916], [8.754, 8.41, 8.481], [6.619, 3.415, 10.644], [3.358, 7.622, 12.398], [3.116, 2.496, 9.749], [2.573, 0.771, 5.885], [4.541, 2.48, 7.019], [5.128, 10.182, 6.049], [9.77, 6.008, 12.933], [9.12, 1.325, 13.016], [9.326, 7.538, 12.663], [6.571, 8.445, 10.174], [6.978, 4.851, 9.963], [4.981, 7.61, 12.279], [0.697, 0.452, 16.448], [1.339, 6.286, 9.651], [2.985, 4.04, 10.275], [2.347, 10.496, 7.32], [4.248, 1.465, 15.792], [4.578, 6.407, 7.799], [9.696, 3.964, 10.064], [9.119, 2.591, 10.67], [6.181, 5.963, 10.788], [7.193, 0.936, 9.899], [7.896, 7.128, 7.967], [5.435, 1.147, 6.731], [3.135, 2.264, 6.223], [9.962, 4.317, 7.011], [9.543, 6.237, 15.665], [4.354, 2.448, 8.626], [2.32, 7.533, 7.709], [6.473, 6.124, 6.041], [8.878, 5.3, 6.288], [1.109, 0.936, 5.204], [4.023, 8.572, 9.399], [0.96, 6.769, 8.184], [9.624, 3.639, 8.458], [4.681, 8.892, 6.934], [5.628, 5.337, 7.192], [1.801, 1.973, 8.972], [3.78, 10.468, 5.125], [0.4, 8.818, 19.495], [9.839, 2.646, 13.614], [0.88, 10.122, 9.751], [5.767, 5.466, 22.864], [7.022, 1.964, 24.446], [5.184, 5.825, 17.521], [5.379, 2.111, 20.615], [8.49, 5.468, 23.051], [5.768, 1.964, 22.864], [5.73, 0.215, 24.82], [1.804, 8.688, 21.005], [5.728, 7.22, 24.82], [1.273, 0.326, 20.431], [4.88, 0.25, 21.232], [4.458, 7.074, 21.313], [0.475, 3.716, 24.812], [9.606, 7.216, 23.339], [3.103, 5.671, 18.413], [7.13, 7.525, 20.949], [7.118, 3.451, 21.104], [5.715, 1.936, 17.469], [6.767, 8.813, 17.651], [7.024, 8.962, 24.446], [5.9, 10.465, 17.199], [3.242, 1.967, 23.06], [5.77, 8.961, 22.862], [9.604, 3.716, 23.338], [0.476, 0.215, 24.813], [1.343, 0.123, 17.895], [8.492, 8.965, 23.052], [6.954, 9.615, 19.54], [5.308, 7.849, 18.585], [4.354, 7.219, 23.35], [6.934, 1.792, 19.318], [8.171, 7.214, 24.869], [2.916, 3.716, 24.872], [1.837, 6.679, 20.855], [5.728, 3.718, 24.821], [7.821, 1.968, 16.816], [8.169, 3.716, 24.864], [1.767, 8.965, 24.446], [9.751, 3.709, 21.23], [0.474, 7.216, 24.813], [3.354, 9.034, 20.04], [7.725, 7.572, 12.309], [3.534, 5.467, 20.504], [5.514, 3.988, 17.0], [8.61, 2.097, 20.421], [0.518, 5.46, 22.856], [2.03, 8.094, 16.265], [1.768, 5.464, 24.444], [7.023, 5.466, 24.445], [9.745, 7.252, 21.254], [8.928, 0.212, 21.286], [8.591, 5.503, 19.578], [9.605, 0.217, 23.34], [3.24, 8.968, 23.06], [2.915, 0.217, 24.875], [3.24, 5.468, 23.058], [0.514, 1.964, 22.858], [8.171, 0.215, 24.867], [4.356, 0.217, 23.351], [8.688, 8.082, 18.366], [6.963, 5.482, 20.853], [8.644, 8.836, 20.329], [5.306, 8.807, 20.489], [4.356, 3.718, 23.349], [7.041, 6.477, 17.116], [8.953, 6.235, 17.631], [1.75, 4.306, 19.835], [0.517, 8.961, 22.858], [8.488, 1.965, 23.052], [1.769, 1.966, 24.444], [2.914, 7.216, 24.873], [0.034, 5.469, 20.605], [9.586, 0.306, 18.948], [5.595, 10.104, 9.59], [3.912, 9.481, 15.236], [0.512, 10.368, 19.21], [5.466, 5.35, 19.56], [4.422, 2.113, 18.916], [5.181, 10.366, 11.58], [0.472, 5.777, 18.46], [3.249, 7.959, 15.47], [2.877, 9.168, 11.976], [3.45, 0.468, 15.05], [7.826, 8.986, 15.758], [9.427, 2.83, 18.661], [10.208, 9.745, 15.984], [9.078, 4.709, 14.438], [1.71, 3.877, 17.215], [10.311, 1.805, 16.504], [9.528, 8.476, 13.997], [9.01, 9.488, 15.024], [8.762, 0.321, 14.295], [9.129, 2.599, 17.188], [1.751, 4.823, 18.322], [4.395, 7.094, 15.985], [2.976, 7.511, 13.983], [4.239, 3.751, 21.275], [9.197, 4.035, 16.587], [10.376, 8.253, 11.636]]}, "structure_after_r2SCAN": {"cell_angstrom": [10.5, 10.5, 30.0], "elements": "O O Si O O O O O O O Si O O O Si Si O O Si Si O O Si Si O O Si O Si Si O Si Si Si Si Si O Si Si O Si O Si O O O O O Si O O O O O O Si O O O O O O O Si O O Si O O O O O O Hf Hf Hf O O O Hf O O O O O Hf O O O Hf Hf Hf O O O Hf O O O O O Hf O O O O O O O Hf O O O O Hf O Hf O O Hf Hf O O O Hf O O O O O Hf O Hf Hf Hf Hf O Hf O O O Hf O Hf O Po O P O O O O P O P O O O Po O O O P O P P O O O O O", "tags": "101000101101001011110110100000111000111111111010111100001000001000010111221122212111221111121222212112122121221211111212211122222221111211122221111111111111111111111111111", "positions_angstrom": [[8.925, 9.216, 9.866], [10.096, 2.97, 6.049], [10.231, 9.577, 10.767], [10.276, 7.886, 8.172], [8.275, 9.634, 7.529], [0.673, 5.413, 7.291], [8.571, 5.093, 10.22], [6.567, 9.819, 5.384], [0.577, 4.252, 10.865], [9.992, 0.241, 11.886], [7.968, 6.648, 6.398], [3.502, 0.593, 13.417], [10.433, 0.871, 7.594], [6.603, 4.826, 8.39], [6.391, 7.352, 11.427], [10.237, 1.318, 6.039], [1.954, 0.263, 15.265], [7.68, 1.506, 12.402], [3.644, 0.02, 11.906], [1.93, 5.167, 10.66], [8.426, 7.992, 5.542], [3.278, 1.268, 10.884], [7.613, 2.041, 10.867], [3.906, 7.888, 7.948], [2.726, 6.19, 11.651], [9.047, 0.356, 5.414], [1.273, 0.52, 8.424], [5.052, 3.951, 6.568], [8.095, 9.594, 5.916], [8.754, 8.41, 8.481], [6.654, 3.34, 10.635], [3.388, 7.524, 12.337], [3.123, 2.446, 9.74], [2.573, 0.771, 5.885], [4.541, 2.48, 7.019], [5.128, 10.182, 6.049], [9.722, 5.802, 12.772], [9.17, 1.169, 12.998], [9.39, 7.36, 12.566], [6.612, 8.35, 10.146], [6.984, 4.788, 9.967], [5.018, 7.571, 12.254], [0.791, 0.148, 16.408], [1.323, 6.233, 9.63], [3.003, 3.981, 10.258], [2.347, 10.496, 7.32], [4.299, 1.149, 15.682], [4.578, 6.407, 7.799], [9.706, 3.928, 10.063], [9.149, 2.543, 10.652], [6.181, 5.881, 10.809], [7.206, 0.901, 9.838], [7.896, 7.128, 7.967], [5.435, 1.147, 6.731], [3.135, 2.264, 6.223], [9.962, 4.317, 7.011], [9.77, 5.811, 15.469], [4.354, 2.448, 8.626], [2.32, 7.533, 7.709], [6.473, 6.124, 6.041], [8.878, 5.3, 6.288], [1.109, 0.936, 5.204], [4.043, 8.575, 9.388], [0.96, 6.769, 8.184], [9.624, 3.639, 8.458], [4.681, 8.892, 6.934], [5.628, 5.337, 7.192], [1.79, 1.969, 8.963], [3.78, 10.468, 5.125], [0.381, 8.466, 19.285], [9.836, 2.534, 13.574], [0.912, 10.068, 9.711], [5.813, 4.789, 22.582], [7.068, 1.287, 24.163], [5.277, 5.318, 17.237], [5.442, 1.454, 20.362], [8.536, 4.791, 22.768], [5.814, 1.288, 22.581], [5.776, -0.462, 24.538], [1.806, 8.0, 20.74], [5.774, 6.544, 24.537], [1.55, -0.232, 20.345], [4.9, -0.416, 20.937], [4.56, 6.354, 21.023], [0.521, 3.04, 24.53], [9.652, 6.54, 23.056], [3.166, 5.159, 18.08], [7.181, 6.879, 20.706], [7.16, 2.847, 20.824], [5.809, 1.431, 17.247], [6.818, 8.319, 17.423], [7.07, 8.286, 24.163], [5.921, 9.952, 16.969], [3.288, 1.29, 22.777], [5.816, 8.285, 22.58], [9.651, 3.04, 23.055], [0.522, -0.461, 24.53], [1.535, -0.264, 17.783], [8.538, 8.289, 22.769], [7.012, 9.013, 19.327], [5.409, 7.256, 18.317], [4.4, 6.542, 23.068], [7.004, 1.13, 19.086], [8.218, 6.538, 24.586], [2.963, 3.04, 24.59], [1.903, 5.992, 20.591], [5.775, 3.042, 24.538], [7.897, 1.433, 16.535], [8.215, 3.04, 24.582], [1.813, 8.288, 24.163], [9.827, 3.057, 20.945], [0.521, 6.539, 24.53], [3.381, 8.268, 19.786], [7.771, 7.502, 12.279], [3.595, 4.804, 20.17], [5.661, 3.492, 16.711], [8.692, 1.484, 20.154], [0.564, 4.784, 22.574], [2.173, 7.83, 16.225], [1.814, 4.787, 24.162], [7.07, 4.79, 24.163], [9.873, 6.632, 20.958], [9.002, -0.46, 20.991], [8.633, 4.965, 19.348], [9.651, -0.46, 23.057], [3.286, 8.292, 22.777], [2.962, -0.46, 24.592], [3.287, 4.791, 22.776], [0.561, 1.288, 22.575], [8.217, -0.462, 24.585], [4.402, -0.46, 23.068], [8.749, 7.562, 18.135], [6.937, 4.845, 20.62], [8.673, 8.181, 20.15], [5.34, 8.156, 20.248], [4.402, 3.042, 23.066], [7.134, 5.98, 16.745], [8.986, 5.717, 17.472], [1.79, 3.701, 19.396], [0.563, 8.285, 22.575], [8.534, 1.289, 22.769], [1.815, 1.289, 24.162], [2.96, 6.54, 24.59], [0.102, 4.813, 20.328], [9.93, 0.236, 18.832], [5.671, 10.011, 9.59], [3.963, 9.208, 15.014], [0.72, 10.004, 19.128], [5.523, 4.736, 19.216], [4.498, 1.599, 18.664], [5.208, 10.295, 11.518], [0.524, 5.309, 18.186], [3.331, 7.684, 15.356], [2.899, 9.057, 11.889], [3.474, 0.186, 14.935], [7.913, 8.666, 15.558], [9.265, 2.544, 18.414], [10.263, 9.464, 15.95], [8.976, 4.476, 14.278], [1.708, 3.544, 16.744], [10.409, 1.503, 16.384], [9.716, 8.262, 13.896], [9.124, 9.234, 14.93], [8.881, 0.087, 14.214], [9.113, 2.206, 16.953], [1.791, 4.364, 17.946], [4.501, 6.788, 15.731], [2.929, 7.299, 13.873], [4.307, 3.12, 20.983], [9.07, 3.621, 16.295], [10.399, 8.116, 11.508]]}, "run_times": ["melt and quench of 2 cells with the learned potential PET-MAD, 64 runs (171 atoms): 2,550 to 6,141 s each on 4 vCPUs (AMD EPYC, Intel Xeon).", "r²SCAN relaxation, 126 runs (171 atoms): 370 to 3,231 s each on 16 vCPUs (AMD EPYC, Intel Xeon).", "HSE06 single point, 4 runs (171 atoms): 713 to 1,000 s each on 16 vCPUs (AMD EPYC)."]}